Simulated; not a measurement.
{"formula": "V2NiRh3", "space_group": "Cmmm", "property": "magnetocrystalline anisotropy and orbital moments", "method": {"name": "r²SCAN with spin–orbit coupling, in the projected form, by second variation, summed by tetrahedra", "program": "dft", "known_error": "On 20 ferromagnetic metals in our tests, given their measured structures and orders, it had the measured easy direction for 16 and the anisotropy constant within a factor of two for 10, but another order can reverse its sign. r²SCAN has no unique form for spins that can tilt. On 60 random magnets with small cells, in the DFT code but with smearing, older PAW data and coarser k-meshes, the spin–orbit part in its multicollinear form, which we trust less, differed from the projected form's by a median of 21%, and had the other sign for 6. In the projected form, second variation came within 10% of self-consistent runs for 56 of the 58 of those that had both."}, "notes": ["The anisotropy is for 0 K, and includes the dipolar energy. We haven't tested the orbital moments against measurements.", "An element's sites are numbered as they come in the structure.", "The remaining notes are on the crystal's structure and ground state.", "r²SCAN can give a metal moments that are too large, or that the real one lacks, and can choose the wrong order."], "values": {"anisotropy_constant_MJ_per_m3": 0.15, "anisotropy_energy_meV_per_magnetic_atom": 0.037, "easy_axis": "c", "hard_axis": "b", "direction_is_clear_of_the_k_point_error": true, "spin_magnetisation_T": 0.19, "orbital_moments_μB": {"spins along c": {"V": -0.002, "Ni": 0.024, "Rh1": 0.014, "Rh2": 0.007}, "spins along a": {"V": -0.004, "Ni": 0.021, "Rh1": 0.015, "Rh2": 0.012}}}, "structure": {"cell": {"a": 3.816, "b": 11.431, "c": 3.57}, "sites": [["V", "4i", 0, 0.3386, 0], ["Ni", "2a", 0, 0, 0], ["Rh", "2c", 0.5, 0, 0.5], ["Rh", "4j", 0, 0.1662, 0.5]], "relaxed_in": "r²SCAN", "starting_structure": "a calculated one from the Alexandria database"}, "ground_state": {"method": "r²SCAN", "program": "dft", "energy_above_hull_meV_per_atom": 5, "magnetic_order": "ferrimagnetic"}, "notes_on_the_results": {"notes": ["Spin–orbit coupling is added to the collinear state by second variation. In r²SCAN the spin moments within atomic spheres are V 0.84, Ni −0.32, Rh1 −0.17, Rh2 −0.08 μB. The magnetic atoms are taken to be those of V.", "The easiest direction is c. Spins along a cost 0.0366 meV per magnetic atom more, and along b, the hardest, 0.0820. The barrier between the first two is K = 0.151 MJ/m³, to within about 0.032 from the k-points and how they are summed.", "In meV per magnetic atom, the energy along a less that along c is made of +0.0346 from spin–orbit coupling in second variation with smearing, +0.0040 from removing the smearing and −0.0020 from the dipolar fields between the atoms (without a sample's shape). Half the change in each element's spin–orbit energy is V −0.0070, Ni +0.0134, Rh +0.0277. That splits what two elements cause together equally between them, and would add up to the first part if second order were exact.", "Orbital moments are means over a site's atoms, projected on orthogonalised (Löwdin) atomic orbitals, in second variation, and positive where parallel to the atom's spin.", "The anisotropy field 2|K|/M would be 2.02 T and the hardness 2.32, but no field, magnetic hardness or energy product is given as a value where μ₀M is under 0.2 T.", "The dipolar part is summed over the spin density of the run without spin–orbit coupling. It leaves out each atom's field on itself, taking an atom to be all the points that lie nearest to it. With touching spheres as the atoms, it would be −0.0024 meV per magnetic atom, in place of −0.0020.", "In its projected form, r²SCAN sees the spin density only along the direction that is being tested, so a tilt of the spins away from that direction has no exchange field.", "The finest k-mesh has 5,280 points. The directions' energies are summed on it by tetrahedra, which have no smearing but converge more slowly with the k-mesh. The density, the spin and orbital moments and the elements' shares have a Gaussian smearing of 0.1 eV. The PAW data and the cutoff, of 528 eV, are the defaults of the DFT code."]}, "run_times": {"this_property": ["r²SCAN single point (6 atoms, 660 k-points, spin-polarised): 22 s on 4 vCPUs (Intel Xeon).", "NumPy and SciPy, dipolar sum over the spin density: 2 s on 4 vCPUs (Intel Xeon).", "r²SCAN single point with force-theorem magnetic anisotropy, continued from the converged state (6 atoms, 660 k-points, 5,280-point k-mesh for the non-self-consistent bands, spin-polarised): 3.4 min on 4 vCPUs (Intel Xeon).", "Together these used 15 vCPU-minutes."]}}